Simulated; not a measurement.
{"material": "amorphous Ga₃₀Ge₂₅Se₃₃Te₁₂", "nominal_atomic_percent": {"Ga": 30.0, "Ge": 25.0, "Se": 33.0, "Te": 12.0}, "how_its_cells_were_made": "A learned potential (a NEP) cooled 6 melts of about 100 atoms (starting temperature 1200 K) at 0.7 K/ps, under 0.3 GPa, and another, PET-MAD, annealed them. VASP, in r²SCAN+rVV10 without spin, then relaxed each glass's atoms and volume at 0 K. The melts were cooled under a load, which was chosen to bring six trial glasses near their measured densities. So fast a quench leaves more disorder than a real glass has, and the composition may really crystallise or unmix.", "cell": "Number 5 of 6. One cell's values scatter about the glass's.", "atoms_in_the_cell": {"Ga": 30, "Ge": 25, "Se": 33, "Te": 12}, "structure": {"method": "A learned potential's quench, last relaxed in r²SCAN+rVV10 by our DFT code.", "cubic_cell_side_angstrom": 13.872, "positions_angstrom": {"Ga": [[8.48, 2.48, 2.59], [4.11, 9.81, 11.82], [3.79, 4.2, 11.49], [11.05, 9.49, 8.12], [1.05, 9.89, 3.33], [13.78, 12.0, 2.85], [0.67, 11.44, 7.33], [11.43, 4.25, 1.25], [7.19, 2.68, 11.01], [1.66, 5.1, 8.55], [13.07, 1.64, 9.85], [0.01, 5.89, 3.62], [8.13, 12.75, 3.13], [11.62, 9.32, 11.99], [10.91, 3.43, 5.17], [4.03, 3.12, 7.63], [3.0, 12.05, 0.92], [6.85, 10.98, 0.03], [4.66, 9.98, 2.89], [0.73, 11.82, 12.04], [7.93, 8.53, 7.74], [5.08, 4.9, 1.43], [10.93, 11.85, 5.31], [5.78, 0.77, 5.48], [10.53, 7.94, 3.27], [8.07, 9.86, 10.67], [13.51, 7.68, 0.08], [10.59, 6.7, 5.37], [0.94, 1.17, 8.28], [8.51, 1.51, 8.27]], "Ge": [[3.04, 9.5, 4.7], [10.65, 1.88, 7.09], [3.2, 2.37, 3.89], [11.07, 5.09, 11.05], [8.64, 5.51, 9.75], [6.69, 8.52, 2.7], [0.01, 11.36, 9.73], [11.63, 13.5, 7.06], [6.09, 6.19, 3.31], [11.48, 3.37, 12.83], [8.92, 9.74, 2.7], [1.25, 5.85, 0.08], [8.14, 4.87, 3.18], [5.34, 5.5, 12.9], [4.56, 7.8, 13.21], [10.11, 1.34, 13.03], [4.5, 1.15, 9.02], [13.6, 2.33, 12.15], [8.99, 11.73, 1.03], [5.68, 6.3, 5.9], [13.78, 0.07, 13.08], [3.6, 8.44, 8.48], [3.32, 6.6, 1.2], [3.33, 7.13, 5.38], [1.36, 4.22, 12.07]], "Se": [[6.47, 8.68, 5.93], [2.64, 13.59, 9.2], [8.08, 0.92, 4.52], [11.01, 2.52, 2.92], [5.29, 12.11, 1.72], [13.86, 4.41, 1.71], [11.51, 13.28, 13.46], [8.72, 10.92, 4.91], [12.74, 9.18, 9.83], [1.64, 3.17, 7.03], [11.37, 7.13, 12.9], [0.12, 13.63, 6.35], [6.78, 8.47, 0.21], [13.1, 8.06, 2.68], [2.32, 9.09, 10.43], [8.1, 1.32, 0.52], [12.61, 5.21, 5.58], [2.34, 5.56, 3.89], [9.78, 6.03, 1.76], [5.16, 3.14, 5.49], [4.05, 5.06, 9.15], [9.7, 10.6, 12.19], [0.22, 5.54, 10.4], [8.94, 4.84, 5.5], [11.59, 3.28, 8.84], [2.55, 9.68, 1.37], [8.94, 10.7, 8.45], [13.35, 10.16, 13.51], [7.17, 3.48, 8.69], [3.1, 12.05, 12.4], [10.14, 7.3, 7.7], [7.1, 7.78, 9.91], [6.17, 11.2, 11.45]], "Te": [[4.82, 1.7, 11.61], [3.19, 10.79, 6.99], [12.64, 9.93, 6.06], [6.47, 13.59, 7.85], [11.76, 13.06, 9.69], [1.27, 0.05, 1.6], [8.06, 4.76, 12.3], [4.87, 2.33, 1.74], [3.6, 13.62, 4.66], [8.7, 0.55, 10.88], [11.5, 12.99, 3.1], [1.4, 7.33, 7.23]]}}, "density": {"method": "The volume that VASP's r²SCAN+rVV10 gave after the learned potential's quench.", "known_error": "It was about 4% under the measured density in 32 chalcogenide glasses and films.", "g_per_cm3": 5.0}, "thermal_conductivity": {"method": "Calculated by the harmonic theory of Allen and Feldman, in r²SCAN+rVV10 without spin, by our plane-wave PAW DFT code. That relaxed the cell's atoms again at its volume, to 0.003 eV/Å, and found its force constants by perturbation theory, at 420 eV and Γ. They were interpolated to 4×4×4 wavevectors, with the long-ranged forces of the Born charges. A mode's diffusivity sums its couplings to the others by the heat flux, and we gave that sum's delta function a Gaussian's standard deviation of 0.46 meV, which is four spacings of the lower half of the modes. The modes have Bose–Einstein statistics, and the structure is frozen at every temperature. Anharmonicity, the long free paths of sound waves, any electrons' heat and a film's interfaces are left out.", "known_error": "It usually reads low, and it failed its check on changes. For about 35 chalcogenide glasses and films at room temperature, it gave a median of about 0.75 of the measured value, and 0.6 to 1.15 for eight in ten. Most bulk selenides read about 0.7, as did Ge₂Sb₂Te₅, the best-measured film, while one laboratory's films and two Te-rich glasses mostly read high. It followed the changes among bulk Ge–Ga–Se glasses, but among like tellurides it did worse than assuming none. Other temperatures are unchecked, and many such glasses soften or crystallise below 600 K.", "at_300_k_w_per_m_k": 0.212, "along_x_y_and_z_at_300_k_w_per_m_k": [0.225, 0.192, 0.219], "by_temperature_w_per_m_k": {"100 K": 0.184, "150 K": 0.2, "200 K": 0.207, "250 K": 0.21, "300 K": 0.212, "400 K": 0.214, "500 K": 0.215, "600 K": 0.216}}, "dielectric_response": {"method": "Perturbation theory in r²SCAN+rVV10 by our DFT code, on one shifted k-point, with the ions' part from the harmonic modes at Γ. One soft mode can dominate that part in a cell.", "known_error": "These weren't checked against measurements, and defect levels in a quenched cell's gap can inflate them. In 99 chalcogenide cells the electronic constant was a median 6% above that of a method in VASP, and the static one 9%. In this cell, the program warned that the k-points may be too few for this response.", "electronic_dielectric_constant": 11.9, "static_dielectric_constant": 19.3, "mean_born_charges_e": {"Ga": 2.24, "Ge": 0.94, "Se": -2.12, "Te": -1.72}}, "run_times": ["r²SCAN+rVV10 relaxation, perturbation theory with a field and Allen–Feldman sums in our DFT code (100 atoms): 3,143 s on 16 vCPUs (AMD EPYC)."]}